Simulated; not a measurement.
{"formula": "NaCoPuCl6", "space_group": "P-31c", "property": "relaxed structure and formation energy", "method": {"name": "r²SCAN+U (U = 2.3 eV on Co and 1 eV on Pu)", "program": "dft", "known_error": "On 18 oxides and halides of Np and Pu in our tests, each left out of the fit of its elements' energies, it missed measured formation enthalpies by 0.04 eV per atom on average, but, partly against estimated enthalpies, it put some halides 0.05 to 0.27 too low."}, "notes": ["A learned potential took the relaxation's first steps, and DFT finished it. No distortion of lower symmetry was looked for, except any that an order of spins or orbitals brings, so the crystal may be unstable against one.", "The values with spin–orbit coupling rest on a further run, with no atom moved and the spins started along c. All the others leave it out.", "The hull is built from a list of measured and predicted phases of these elements, in the same method. Most of those were relaxed by a learned potential and then loosely by DFT, which in a few left the potential's cell as it was.", "The energies of the metals with a U, and of O₂, F₂ and Cl₂, each have a shift that is fitted to measured formation enthalpies.", "The density takes Pu's mass number as 244.", "The formation energy is relative to bcc Na, Co's fitted energy, Pu's fitted energy and Cl₂'s fitted energy.", "Our list of phases has no other structure of this formula, so none was compared.", "The moments on plutonium are the spins alone, without the orbital moment, which opposes the spin and is usually as large or larger. The real moments on plutonium, and their order, may be quite different, or they may vanish. With five 5f electrons plutonium's real moment is about 1 μB at most, and with six it is zero, so a larger spin here doesn't mean a larger real moment.", "Plutonium has no stable isotope, so this crystal is radioactive.", "The formation energy isn't corrected for spin–orbit coupling.", "In our tests on five chlorides and bromides, the gap in r²SCAN with a U was up to 1.5 eV too narrow.", "With spin–orbit coupling a gap in r²SCAN+U is usually too narrow, so it needn't be nearer the real one than the gap without.", "r²SCAN+U can choose the wrong magnetic order, or give one to a crystal that really has none."], "caution": "Some of these results are doubtful; see the notes after them.", "structure": {"cell": {"a": 6.703, "c": 12.074}, "sites": [["Na", "2b", 0, 0, 0], ["Co", "2c", "1/3", "2/3", 0.25], ["Pu", "2d", "2/3", "1/3", 0.25], ["Cl", "12i", 0.0303, 0.3656, 0.1323]], "relaxed_in": "r²SCAN+U (U = 2.3 eV on Co and 1 eV on Pu)", "before_relaxation": {"source": "a calculated one from the Alexandria database", "space_group": "P-31c", "cell": {"a": 6.654, "c": 12.49}, "sites": [["Na", "2b", 0, 0, 0], ["Co", "2c", "1/3", "2/3", 0.25], ["Pu", "2d", "2/3", "1/3", 0.25], ["Cl", "12i", 0.0263, 0.365, 0.1359]]}}, "values": {"formation_energy_eV_per_atom": -1.882, "energy_above_hull_meV_per_atom": 33, "band_gap_eV": 1.9, "gap_is_direct": true, "least_direct_gap_eV": 1.9, "density_g_per_cm3": 3.81, "volume_Å3_per_atom": 26.1, "magnetic_order": "antiferromagnetic", "kind_of_order_is_decided_in_this_method": false, "net_moment_μB_per_formula_unit": 0.0, "band_gap_with_spin_orbit_eV": 1.67, "dimensions_of_bonding": 3, "is_polar": false, "nearest_neighbours_Å": {"Co–Cl": 2.47, "Pu–Cl": 2.73, "Na–Cl": 2.85}, "neighbours": {"Na": "6 Cl at 2.85 Å [NaCl₆ octahedron]", "Co": "6 Cl at 2.47 Å [CoCl₆ octahedron]", "Pu": "6 Cl at 2.73 Å [PuCl₆ octahedron, angles 79 to 95°]", "Cl": "1 Co at 2.47 Å, 1 Pu at 2.73 Å and 1 Na at 2.85 Å"}, "shortest_distances_of_other_pairs_Å": {"Co–Pu": 3.87}, "lowest_mixture_of_other_formulas": [{"formula": "PuCl3", "space_group": "P6_3/m", "share_of_atoms": 0.444, "formation_energy_eV_per_atom": -2.461, "structure_is_from": "the Materials Project"}, {"formula": "CoCl2", "space_group": "R-3m", "share_of_atoms": 0.333, "formation_energy_eV_per_atom": -1.074, "structure_is_from": "the Materials Project"}, {"formula": "NaCl", "space_group": "Fm-3m", "share_of_atoms": 0.222, "formation_energy_eV_per_atom": -2.086, "structure_is_from": "the Materials Project"}], "energy_above_that_mixture_meV_per_atom": 33}, "notes_on_the_results": {"notes": ["Through its 6 Cl, Na shares corners with 6 Co and 6 Pu. Through its 6 Cl, Co shares edges with 3 Pu, and corners with 6 Na. Through its 6 Cl, Pu shares edges with 3 Co, and corners with 6 Na.", "The magnetic order is undecided, since the lowest states are too close to rank with confidence.", "An order of the f orbitals strains the crystal by up to 0.3%, which is averaged out in the structure that is given.", "Occupations of the d and f shells' natural orbitals, out of 1 for each spin, with U = 2.3 eV on Co and 1 eV on Pu: Co, majority 1.00 × 5 and minority 0.99 × 2, 0.13 × 2, 0.04; Pu, majority 1.00, 0.99 × 4, 0.08, 0.06 and minority 0.05, 0.04, 0.03, 0.02, 0.01 × 2, 0.00. These 5f orbitals are found without spin–orbit coupling, which would mix them, so the real states are combinations of them.", "The electrons with a U may settle in several states, and this is the lowest that a search found in this cell. The orbitals with a U have less symmetry than the starting structure, and the atoms were free to follow.", "The band gap is direct, at M."]}, "run_times": {"relaxation_and_ground_state": ["The learned potential PET-OMat, first guess at the structure, which DFT may not use (18 atoms): 11 s on 4 vCPUs (AMD EPYC).", "r²SCAN+U single point, 20 runs (18 atoms, spin-polarised): from 45 s (12 k-points, light settings) to 13 min (32 k-points) on 4 vCPUs (Intel Xeon), summing to 61 min.", "r²SCAN+U single point, 16 runs (36 atoms, spin-polarised, light settings): from 25 s (9 k-points) to 88 s (8 k-points) on 16 vCPUs (Intel Xeon), summing to 16 min.", "r²SCAN+U search for the lowest filling of the orbitals, 3 runs (18 atoms, 12 k-points, spin-polarised, light settings): 64 s to 18 min each on 4 vCPUs (Intel Xeon), summing to 33 min.", "r²SCAN+U relaxation, 6 runs (18 atoms, spin-polarised): from 95 s (24 k-points, 6 steps) to 8.0 min (96 k-points, 4 steps) on 16 vCPUs (Intel Xeon), summing to 25 min.", "r²SCAN+U single point with band energies, 3 runs (18 atoms, spin-polarised): from 43 s (18 k-points, bands at 8 k-points) to 4.5 min (96 k-points, bands at 35 k-points) on 16 vCPUs (Intel Xeon), summing to 8.3 min.", "r²SCAN+U+SOC single point with band energies (18 atoms, 18 k-points, bands at 8 k-points): 9.6 min on 16 vCPUs (Intel Xeon).", "r²SCAN+U+SOC single point with band energies (18 atoms, 18 k-points, with a search for the band edges over many further k-points): 31 min on 32 vCPUs (Intel Xeon).", "Together these used 39 vCPU-hours."]}}